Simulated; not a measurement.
{"property": "core-level binding energies and their shifts (XPS)", "surface": "Si(100)-(2×1), with one H on each dimer atom", "species": "acetone (acetone), after a reaction on the surface. It has become C3H7O (with H from the slab, bonded to the surface's Si). Within the slab 1 Si–H bond opened.", "structure_from": "r²SCAN+rVV10 in our DFT code relaxed it, after a search with a learned potential. That search was for the whole adsorbate and met this product on the way, so other products may lie lower, and the barrier to it wasn't calculated. In that functional it lies at -1.71 eV from the clean slab and the free adsorbate.", "series": ["Core levels of the products of the adsorption of aldehydes and ketones on Si(100)-(2×1), with one H on each dimer atom, changing the groups on the carbonyl", "Core levels of the products of the adsorption of acetone on H-ended (100) faces, changing the semiconductor", "Core levels of the products of the adsorption of acetone on the metals, nitrides and oxides that meet in selective deposition, changing the surface", "Core levels of the products of the adsorption of acetone on Si(100), changing how the surface is ended"], "slab": "The slab was cut from the bulk crystal, with 7 atomic layers and an H-capped back. The lowest 2 layers and their H are held. Here its cell has 56 Si, 30 H, 3 C and O in all, on 1.18 nm², which makes 0.85 of the added species per nm². This is the flat monohydride, whereas a wafer that was last cleaned in HF is rougher and richer in H.", "definition": "A binding energy is the energy that takes one electron out of that atom's core shell, with the other electrons relaxed and the nuclei held, as in the main line of an X-ray photoelectron spectrum (XPS). It counts from the clean face's vacuum level, with the substrate's own lines held where they are on the clean face, as spectra are aligned in practice. A measured spectrum counts from the sample's Fermi level, and so lies several eV lower, so it's the distances between the lines here, the substrate's included, that compare with one. A shift is this line less the other, so that a positive one is a higher binding energy. Its initial-state part is the change in the depth of the shell's Kohn–Sham level without a hole, and its final-state part is the rest, which is negative where the hole is better screened. Satellites, multiplets and vibrations are left out.", "method": "Plane-wave PAW DFT in VASP 6.6.1, in r²SCAN, HSE06 and PBEsol, all on that one structure, with a cutoff of 450 eV, real-space projectors, Gaussian smearing of 0.05 eV, a shifted 2×2 mesh, and the Coulomb kernel cut off across the vacuum. The PAW files are Si_GW, H, C and O. Each energy is the difference of two self-consistent total energies, with and without the hole (ΔSCF). The hole is spherical and has no spin, and the rest of the core is frozen. The runs have no spin. The electron leaves the slab. Our own classical correction turns the thin slab, with a hole in every cell, into a thick solid with one hole. It treats the hole as a charge in a layered dielectric (after Komsa and Pasquarello, Phys. Rev. Lett. 110, 095505, 2013), whose permittivity is the slab's own answer to a field in r²SCAN. With a hole the bands' fillings are held, with few or no empty bands, so VASP's warnings of too few bands and of their order are expected. The energy is minimised until a step gains under 3 meV, or for at most 16 steps (twice, if those still gain over 30), in PBEsol from the ground state's orbitals, and then in each other functional from the last one's. That aims at the state which grows out of the ground state, though where the hole pulls an empty level down, electrons can drift into it. HSE06 took one point of that mesh, plus r²SCAN's change from there to the whole mesh. Charges are Bader's, from critic2, and count the hole's own. They're only a rough guide to a shift, since a hole makes its atom's basin swell, and the border between two atoms of one element moves easily. So a species' gain of Bader electrons overstates what the hole draws from the slab, most of all where its atom is bonded to the surface. A bond here is a distance within about 0.4 Å of the sum of two covalent radii.", "scale": "The calculation gives only differences, so each functional is made to match one measured line of each element, which no shift depends on: O 1s at 539.9 eV in H2O gas (as given by Ozaki et al., 2016); C 1s at 290.84 eV in CH4 gas (as given by Wang and Chong, 2025); Si 2p3/2 at 107.1 eV in SiH4 gas (our estimate from the 107.3 eV that Ozaki et al., 2016 give for Si 2p, which we take for the doublet's centre).", "known_errors": "Our lab check was on bare and ended faces of Si, Ge, diamond and SiC, small organic molecules on Si and Ge, and bare III–V faces. r²SCAN missed 31 measured shifts between two lines of one element in one sample by 0.12 eV on average, or 25% of their mean size (HSE06 by 0.12 eV and PBEsol by 0.14 eV), and by 0.6 at most, and had the right sign in 24 of the 25 of 0.2 eV or more. It missed 6 distances between lines of unlike elements by 0.17 eV on average, or 0.06% (HSE06 by 0.16 eV and PBEsol by 0.24 eV), and by 0.3 at most. In a change of those from one species or surface to another it missed by 0.23 eV, or 25% of the changes' mean size. That met our own marks. On the molecules by which we chose the PAW files, r²SCAN's shifts differed on average from those of all-electron PySCF, whose whole core relaxes, by 0.03 eV for O (2%; 8 molecules; 0.05 eV in the final-state part alone), 0.05 eV for C (1%; 10 molecules; 0.03 eV in the final-state part alone) and 0.18 eV for Si (7%; 6 molecules; 0.11 eV in the final-state part alone). In tests on a few insulators and semiconductors, a line moved by 0.03 eV on average and 0.16 at most with the holes twice as far apart, at the same coverage (21 holes, in PBEsol); by 0.03 eV on average and 0.10 at most with a thicker slab (9 holes, in PBEsol); by 0.01 eV on average and 0.08 at most with a finer k-mesh (15 holes, in PBEsol); by 0.03 eV on average and 0.13 at most with a cutoff of 600 eV and exact projectors (9 holes, in r²SCAN). No shift of a surface species from a free molecule was checked against measurements, and such a one also has the error of the face's vacuum level. The lines are for this coverage, and include the field of the species in the other cells. In three PBEsol tests outside metals, a quarter of the coverage moved a line by 0.14 to 0.37 eV, or 14 to 27% of the species' change to the vacuum level. A line also depends on its structure: bonds 0.02 Å shorter moved one molecule's Hf 4f by 0.22 eV.", "substrate": {"about": "Its own lines are of a hole on one atom near the clean slab's middle, which is only 4 Å under its outermost atoms, moved by their initial-state shifts to the mean of that element's atoms there.", "binding_energy_eV": {"Si 2p3/2": {"r²SCAN": 103.85, "HSE06": 103.91, "PBEsol": 103.99}}, "standard_deviation_of_those_atoms'_levels_in_r²SCAN_eV": {"Si": 0.17}, "electronic_permittivity_in_the_slab's_middle_in_r²SCAN": 11.2, "change_of_the_vacuum_level_from_the_clean_face's_in_r²SCAN_eV": -0.13}, "lines": [{"line": "O 1s", "atom": "O1", "which_is": "O in C3H7O, bonded to C, and to Si of the surface", "atoms_like_it_with_itself": 1, "bond_lengths_ang": {"C": [1.44], "surface Si": [1.65]}, "height_over_the_clean_face's_outermost_heavy_atom_ang": 1.6, "binding_energy_eV": {"r²SCAN": 536.08, "HSE06": 536.02, "PBEsol": 536.15}, "shifts": [{"from": "free acetone's O bonded to C", "eV": {"r²SCAN": -1.7, "HSE06": -1.78, "PBEsol": -1.74}, "initial-state_part_in_r²SCAN_eV": 0.63, "final-state_part_in_r²SCAN_eV": -2.33}], "in_r²SCAN": {"bader_charge_without_and_with_the_hole_e": [-1.39, -0.81], "species'_gain_of_bader_electrons_with_the_hole": 0.22, "correction_for_the_hole's_images_already_included_eV": 2.67}}, {"line": "C 1s", "atom": "C2", "which_is": "C in C3H7O, bonded to H, O and 2 C", "atoms_like_it_with_itself": 1, "bond_lengths_ang": {"H": [1.1], "O": [1.44], "C": [1.51, 1.52]}, "height_over_the_clean_face's_outermost_heavy_atom_ang": 2.0, "binding_energy_eV": {"r²SCAN": 290.95, "HSE06": 290.99, "PBEsol": 290.93}, "shifts": [{"from": "free acetone's C bonded to O and 2 C", "eV": {"r²SCAN": -2.75, "HSE06": -2.85, "PBEsol": -2.77}, "initial-state_part_in_r²SCAN_eV": -0.58, "final-state_part_in_r²SCAN_eV": -2.17}], "in_r²SCAN": {"bader_charge_without_and_with_the_hole_e": [0.51, -0.59], "species'_gain_of_bader_electrons_with_the_hole": 0.17, "correction_for_the_hole's_images_already_included_eV": 2.84}}, {"line": "C 1s", "atom": "C3", "which_is": "C in C3H7O, bonded to 3 H and C", "atoms_like_it_with_itself": 2, "bond_lengths_ang": {"H": [1.09, 1.09, 1.09], "C": [1.51]}, "height_over_the_clean_face's_outermost_heavy_atom_ang": 3.2, "binding_energy_eV": {"r²SCAN": 289.48, "HSE06": 289.47, "PBEsol": 289.46}, "shifts": [{"from": "free acetone's C bonded to 3 H and C", "eV": {"r²SCAN": -1.65, "HSE06": -1.7, "PBEsol": -1.68}, "initial-state_part_in_r²SCAN_eV": -0.24, "final-state_part_in_r²SCAN_eV": -1.41}], "in_r²SCAN": {"bader_charge_without_and_with_the_hole_e": [0.1, -1.1], "species'_gain_of_bader_electrons_with_the_hole": 0.11, "range_of_the_like_atoms'_initial-state_shifts_from_this_one_eV": [0.0, 0.06], "correction_for_the_hole's_images_already_included_eV": 3.1}}, {"line": "Si 2p3/2", "atom": "Si4", "which_is": "surface Si bonded to 3 Si, and to O of the species", "atoms_like_it_with_itself": 1, "bond_lengths_ang": {"Si": [2.37, 2.37, 2.4], "species O": [1.65]}, "height_over_the_clean_face's_outermost_heavy_atom_ang": 0.0, "binding_energy_eV": {"r²SCAN": 104.67, "HSE06": 104.73, "PBEsol": 104.72}, "shifts": [{"from": "the substrate's own line", "eV": {"r²SCAN": 0.82, "HSE06": 0.82, "PBEsol": 0.73}, "initial-state_part_in_r²SCAN_eV": 0.45, "final-state_part_in_r²SCAN_eV": 0.37}], "in_r²SCAN": {"bader_charge_without_and_with_the_hole_e": [0.88, -0.22], "correction_for_the_hole's_images_already_included_eV": 2.4}}], "agreement_of_the_functionals": {"shifts_whose_sign_they_agree_on": 4, "shifts_whose_sign_they_disagree_on": 0, "their_mean_span": "0.08 eV, or 5% of the shifts' mean size"}, "clean_face's_top_atoms'_binding_energies_in_r²SCAN_eV": ["Si bonded to H and 3 Si, 0.0 Å deep: 104.12", "Si bonded to 4 Si, 1.2 Å deep: 103.87"], "structure": {"about": "In Å, with z along the outward normal. The atoms with lines are numbered, and the rest of the species and the slab's nearest atoms follow.", "cell_ang": [[10.872, 0.0, 0.0], [0.0, 10.872, 0.0], [0.0, 0.0, 23.0]], "atoms": ["O1 0.00 0.00 0.00", "C2 -0.93 1.03 0.39", "C3 -0.34 1.76 1.58", "Si4 0.31 -0.35 -1.58", "H -1.05 1.74 -0.44", "C -2.27 0.39 0.70", "H -2.14 -0.38 1.47", "H -2.98 1.13 1.07", "H -2.70 -0.08 -0.18", "H -1.00 2.57 1.90", "H 0.63 2.18 1.33", "H -0.21 1.07 2.42", "H -3.10 -7.76 -0.21", "Si 1.20 1.46 -2.82", "Si -1.50 -1.25 -2.82", "Si 2.01 -2.06 -1.61", "H 2.63 2.78 -0.22", "H -2.82 -2.70 -0.22", "H -5.80 -10.56 -0.21", "Si -3.46 -7.44 -1.62", "H 2.39 -2.43 -0.21", "Si -2.43 -3.05 -1.61", "Si -0.22 -2.53 -4.31", "Si 2.49 0.18 -4.31", "Si -4.38 -9.26 -2.82", "Si -1.66 -6.54 -2.83"]}, "run_times": ["the ground state of a slab in VASP, in PBEsol and then r²SCAN, with its answer to a field (90 atoms): 337 s on 16 vCPUs (Intel Xeon).", "the ground state of a slab in VASP, in PBEsol and then r²SCAN and then HSE06 (90 atoms): 638 s on 16 vCPUs (AMD EPYC).", "a core hole of a slab in VASP, in PBEsol and then r²SCAN, 4 runs (90 atoms): 198 to 267 s each on 16 vCPUs (AMD EPYC, Intel Xeon).", "a core hole of a slab in VASP, in PBEsol and then r²SCAN and then HSE06, 4 runs (90 atoms): 289 to 363 s each on 16 vCPUs (AMD EPYC, Intel Xeon)."]}